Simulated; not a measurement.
{"formula": "Cs4CaCd3Br12", "space_group": "Im-3m", "property": "spin–orbit splittings at the band edges", "method": {"name": "r²SCAN with spin–orbit coupling", "program": "dft", "known_error": "In our tests on 11 semiconductors with no atom heavier than tellurium, r²SCAN's split-off energies were typically 5% under the measured ones (in Carrier and Wei, arXiv:cond-mat/0403409), while its gaps are usually too narrow, and its spin splittings have had only one test against measurement (Sakano et al., arXiv:1205.3005)."}, "notes": ["The bands, and so the gap, were made self-consistent with spin–orbit coupling, with no atom moved.", "The crystal has an inversion, which with time reversal keeps every level twofold, so no band's spins are split.", "The remaining notes are on the crystal's structure and ground state.", "The gap of a halide in r²SCAN+rVV10 is typically 25 to 35% too narrow, by our tests."], "values": {"r²SCAN_gap_without_the_coupling_eV": 2.43, "r²SCAN_gap_with_the_coupling_eV": 2.38, "valence_top_at": "H", "conduction_bottom_at": "Γ", "valence_spin_splitting_meV": 0, "valence_spin_splitting_coefficient_α_eV_Å": 0, "conduction_spin_splitting_meV": 0, "conduction_spin_splitting_coefficient_α_eV_Å": 0}, "structure": {"cell": {"a": 11.065}, "sites": [["Cs", "8c", 0.25, 0.25, 0.25], ["Ca", "2a", 0, 0, 0], ["Cd", "6b", 0, 0.5, 0.5], ["Br", "12d", 0.25, 0, 0.5], ["Br", "12e", 0.2545, 0, 0]], "relaxed_in": "r²SCAN+rVV10", "starting_structure": "a calculated one from the Alexandria database"}, "ground_state": {"method": "r²SCAN+rVV10", "program": "dft", "energy_above_hull_meV_per_atom": 15, "magnetic_order": "none"}, "notes_on_the_results": {"notes": ["Without the coupling, neither edge is a threefold level that lies clear of the other bands, so no split-off energy is given."]}, "run_times": {"this_property": ["r²SCAN single point, 2 runs (20 atoms): 10 s (3×3×3 k-mesh) and 24 s (4×4×4 k-mesh) on 4 vCPUs (Intel Xeon).", "r²SCAN single point with band energies (20 atoms, 3×3×3 k-mesh, bands at 22 k-points): 12 s on 16 vCPUs (Intel Xeon).", "r²SCAN single point with band energies (20 atoms, 3×3×3 k-mesh, bands at 8 k-points): 16 s on 4 vCPUs (Intel Xeon).", "r²SCAN+SOC single point with band energies (20 atoms, 3×3×3 k-mesh, with a search for the band edges over many further k-points): 16 s on 16 vCPUs (Intel Xeon).", "Together these used 11 vCPU-minutes."]}}